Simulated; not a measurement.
{"formula": "Sr2Ti3O8", "space_group": "C2/m", "property": "point defect", "of": {"defect": "Cl on O's site", "site": ["O", "4i", 0.3988, 0, 0.5316]}, "method": {"name": "HSE06 supercell at one k-point, with the atoms held where r²SCAN left them after a search in PBEsol, and corrected for its size", "program": "VASP 6.6.1, with our DFT code for the band gap and the permittivities, and pydefect 0.10.1 for the correction", "known_error": "Twenty donors' levels were 0.13 eV from measured ones on average, but the eight deeper than 0.1 eV were 0.3 off and the worst 1.2."}, "notes": ["Charges from +1 to −1 were calculated, in a supercell of 65 atoms whose images lie 9.5 Å apart. There, at one mean-value k-point, away from Γ, VASP relaxed nine defect structures with PBEsol, and then, with r²SCAN, the best at each charge that the defect held. A relaxation stops, often at its first step in the second functional, once it is predicted to gain under 4 meV more in the first or 8 meV in the second, and that gain is counted. One that runs out of steps may have up to 50 meV left. The size correction (after Kumagai and Oba) uses a static permittivity of 11 to 181 by axis. Of three sites it is on the one that is lowest at a charge of +1, by 0.25 and 0.50 eV in PBEsol. Its other charges were started only there, and on another site its levels may differ.", "Only the nearest neighbours are listed, so longer bonds may be left out.", "In such a compound of Ti, HSE06's gap may be too wide as well as too narrow, and the levels' depths err with it.", "The remaining notes are on the crystal's structure and ground state.", "In a wide-gap oxide of Ti, V, Nb, Ta, Mo or W, the gap in r²SCAN is typically 0 to 15% below the measured edge of absorption, by our tests."], "caution": "Some of these results are doubtful; see the notes after them.", "values": {"host_band_gap_eV": 4.49, "stable_charges": null, "transition_levels": [{"charges": "+1/0", "above_valence_band_eV": null, "below_conduction_band_eV": null}]}, "structure": {"cell": {"a": 11.724, "b": 6.137, "c": 5.12, "beta": 110.07}, "sites": [["Sr", "4i", 0.2758, 0, 0.832], ["Ti", "2a", 0, 0, 0], ["Ti", "4h", 0, 0.2652, 0.5], ["O", "4i", 0.0947, 0, 0.3994], ["O", "4i", 0.3988, 0, 0.5316], ["O", "8j", 0.0961, 0.2176, 0.8861]], "relaxed_in": "r²SCAN", "starting_structure": "a calculated one, made by putting other elements into a structure from the Materials Project or the Crystallography Open Database and relaxing it with the learned potential PET-OMat"}, "ground_state": {"method": "r²SCAN", "program": "our DFT code", "energy_above_hull_meV_per_atom": 46, "magnetic_order": "none"}, "notes_on_the_results": {"notes": ["VASP then ran HSE06 on two of the defect's structures and on the perfect cell, with the atoms held. Those are the states that were stable in r²SCAN or might become so, and the hybrid hasn't tested any other charge. The valence-band top is the perfect cell's highest level, moved by r²SCAN's step from its k-point to the true top, and the gap of 4.5 eV is HSE06's by our DFT code.", "The study in r²SCAN has these doubts. An electron traps itself beside it by 0.68 eV, and in the perfect crystal by 0.63 eV, so the defect hardly binds it, and the energy and levels at a charge of 0 aren't counted. The hybrid ran only on its structures, so a level beside a charge of 0 isn't settled here either.", "As the Fermi level rises through the gap, the defect's charge seems to go from +1 to 0. (+1/0) isn't settled, and came out 3.83 eV above the valence-band top and 0.66 eV below the conduction-band bottom. No negative state was found to be stable in the gap (but no starting structure put a second electron into the first one's distortion).", "Counting from the valence-band top, the study from r²SCAN's energies, in the same gap, has (+1/0) at 3.81 eV. That study's energy at a charge of 0 isn't plain r²SCAN's, whose self-interaction tends to spread a carrier. The trapped electron's energy is taken from its orbital, as calculated in the same structure without that carrier. Not all of that study's levels are settled.", "At a charge of +1, it has 2 Ti at 2.54 to 2.59 Å, 3 Sr at 2.72 to 3.44 Å and 4 O at 2.84 to 2.92 Å, where O had 2 Ti at 1.91 Å, 1 Sr at 2.44 Å and 3 O at 2.50 to 2.77 Å, and lies 0.6 Å off the site. At a charge of 0, with one unpaired electron and 87% of the atoms' spin on one Ti, it has 2 Ti at 2.51 to 2.57 Å, 2 Sr at 2.72 to 3.11 Å and 4 O at 2.81 to 2.99 Å, where O had 2 Ti at 1.91 Å, 1 Sr at 2.44 Å and 3 O at 2.50 to 2.77 Å, and lies 0.6 Å off the site.", "With self-interaction taken out, the study in r²SCAN traps an electron 0.68 eV from the conduction-band bottom, at a charge of 0. Methods can differ by half an eV or more on such a carrier, even on one structure.", "At a charge of −1 the extra electrons spread widely from each of the search's usual starting structures that settled in PBEsol, whose conduction band lies too low. A DX centre isn't ruled out."]}, "run_times": {"this_property": ["Our DFT code, r²SCAN single point (13 atoms, 60 k-points): 4 s on 4 vCPUs (AMD EPYC).", "Our DFT code, HSE06 single point with band energies (13 atoms, 30 k-points, bands at 10 k-points): 75 s on 16 vCPUs (AMD EPYC).", "Our DFT code, r²SCAN single point with band energies (13 atoms, 135 k-points, bands at 4 k-points): 9 s on 4 vCPUs (AMD EPYC).", "Our DFT code, r²SCAN DFPT Γ-point phonons, permittivity and Born charges with their ground state (13 atoms, 60 k-points, further k-points of its own for the field's response): 26 s on 16 vCPUs (AMD EPYC).", "Our DFT code, r²SCAN DFPT Γ-point phonons with their ground state (13 atoms, 216 k-points): 36 s on 16 vCPUs (AMD EPYC).", "pydefect, finite-size charge corrections, 12 runs: 2 to 4 s each on 4 vCPUs, summing to 36 s.", "Its runs, timed or not, include those on the perfect crystal, and the semilocal search for the defect's structures."]}}